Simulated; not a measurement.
{"formula": "In12Sn2Bi7", "space_group": "P-6", "property": "orbital make-up of the electronic states", "method": {"name": "r²SCAN+rVV10, with Löwdin's projections of the states", "program": "our DFT code", "known_error": "In our tests on 61 crystals, our DFT code and VASP agreed within 0.05 eV on a centre and 1 point on a share nine times in ten, but another choice of orbitals often changes a share by 10 to 60% of itself, and typically moves a centre by 0.1 eV, or by 0.3 for an early metal's d and 0.7 for a metal's p."}, "notes": ["Our DFT code projects the states on free atoms' orbitals, made orthogonal by Löwdin's method, and our own script averages over energy, so counts and shares are approximate.", "A shell's centre is the mean energy of the middle 80% of its filled states, over all its element's atoms, and its marks are the means around their 10% and 90% points. Its count includes its share of the bonds, so a formally empty shell has one too.", "Energies are from the Fermi level, and states are counted down to −17 eV. A shell may have gaps between its marks, so its centre is a mean and needn't be a level. Weight in a distant band can pull a mark far out, and the centre too.", "Densities of states are of both spins, and are converged to about 5%, except beside narrow peaks and in dips. Those at the Fermi level are averaged over about 0.1 eV, so beside a steep edge they take in its tail.", "The rest of the states lies in shells that aren't named, such as most elements' outer s, or in no orbital, as between the atoms.", "These states are calculated without spin–orbit coupling, which would split Bi 6p, In 5p and Sn 5p."], "caution": "The crystal's structure or ground state is in some doubt; see the notes after the results.", "values": {"filled_shells": {"In 5s": {"electrons_per_atom": 1.4, "centre_eV": -4.73, "lower_mark_eV": -7.9, "upper_mark_eV": -1.3}, "In 5p": {"electrons_per_atom": 1.7, "centre_eV": -3.43, "lower_mark_eV": null, "upper_mark_eV": -0.5}, "Sn 5s": {"electrons_per_atom": 1.7, "centre_eV": -6.44, "lower_mark_eV": -9.5, "upper_mark_eV": -1.6}, "Sn 5p": {"electrons_per_atom": 2.1, "centre_eV": null, "lower_mark_eV": null, "upper_mark_eV": -0.8}, "Bi 6s": {"electrons_per_atom": 1.8, "centre_eV": -10.77, "lower_mark_eV": -12.4, "upper_mark_eV": -4.8}, "Bi 6p": {"electrons_per_atom": 3.1, "centre_eV": -2.81, "lower_mark_eV": -6.8, "upper_mark_eV": -0.6}}, "states_at_the_fermi_level_per_eV_per_atom": 0.45, "mean_states_per_eV_per_atom_in_ranges_from_the_fermi_level": {"−1.5 to 0 eV": 0.5, "−0.3 to 0 eV": 0.47, "0 to 0.3 eV": 0.51, "0 to 1.5 eV": 0.49}, "shares_at_the_fermi_level_percent": {"In 5p": 38, "Bi 6p": 35, "In 5s": 13, "Sn 5p": 6, "Bi 6s": 3, "Sn 5s": 2, "the rest": 3}, "states_at_the_fermi_level_per_eV_per_atom_of_its_element": {"In 5s": 0.1, "In 5p": 0.3, "Sn 5s": 0.1, "Sn 5p": 0.3, "Bi 6s": 0.034, "Bi 6p": 0.47}}, "structure": {"cell": {"a": 14.575, "c": 3.291}, "sites": [["In", "3j", 0.1058, 0.4342, 0], ["In", "3j", 0.4351, 0.1327, 0], ["In", "3k", -0.0977, 0.729, 0.5], ["In", "3k", 0.6141, 0.0985, 0.5], ["Sn", "1a", 0, 0, 0], ["Sn", "1d", "1/3", "2/3", 0.5], ["Bi", "1e", "2/3", "1/3", 0], ["Bi", "3j", 0.1332, 0.6619, 0], ["Bi", "3k", 0.1401, -0.08, 0.5]], "relaxed_in": "r²SCAN+rVV10", "starting_structure": "a calculated one from the Alexandria database"}, "ground_state": {"method": "r²SCAN+rVV10", "program": "our DFT code", "energy_above_hull_meV_per_atom": 104, "magnetic_order": "none"}, "notes_on_the_results": {"notes": ["Part of Sn 5p lies far down, among the s bands, which pull its lower mark down to −10.0 eV, and can pull its centre too, which comes out at −3.50 eV, so neither is given as a value.", "Part of In 5p lies far down, among the s bands, which pull its lower mark down to −9.4 eV, so that isn't given as a value.", "Within 1.5 eV of the Fermi level the density of states, per eV and atom and averaged over about 0.1 eV, is highest (0.55) at −1.05 eV. Within 1.5 eV of the Fermi level it is lowest (0.42) at +0.70 eV.", "The remaining notes are on the crystal's structure and ground state.", "The crystal's relaxation moved far from the starting structure.", "Started from a learned potential's guess instead, DFT relaxes the crystal into another form, with space group P-6 and 28.73 Å³ per atom, which is 12 meV per atom lower, and which the energy above the hull doesn't count."]}, "run_times": {"this_property": ["Our DFT code, r²SCAN+rVV10 single point with density of states (21 atoms, 99 k-points, 720-point k-mesh for the density of states): 86 s on 16 vCPUs (AMD EPYC)."]}}